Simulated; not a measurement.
{"formula": "Ti2PdPt3", "space_group": "Cmmm", "property": "Bader charges", "method": {"name": "r²SCAN, with Bader's analysis of the density", "program": "our DFT code", "known_error": "In our tests on over 100 crystals, our DFT code's and VASP's mean charges of an element differed by 0.01 e in the median, and by about 0.3 e at most, in perchlorates, where our DFT code's match a calculation with all the electrons."}, "notes": ["Sites are numbered by element in the order of the structure's list, and are given only where an element's atoms differ by 0.05 e or more.", "A Bader charge is not an oxidation state: in a salt it's usually smaller, and in an alloy it also counts how the atoms share the space.", "Our own script averages the atoms' charges, and gives any maximum of the density on a bond between two like atoms of a non-metal or metalloid to those atoms.", "Electrons between the atoms, as in an electride, count as an atom's unless the density has a maximum there.", "The values leave out spin–orbit coupling.", "The remaining notes are on the crystal's structure and ground state.", "r²SCAN can give a metal moments that are too large, or that the real one lacks, and can choose the wrong order."], "values": {"mean_charges_e": {"Ti": 1.53, "Pd": -0.3, "Pt": -0.92}, "charges_of_unlike_sites_e": {"Pt1": -0.73, "Pt2": -1.02}, "mean_basin_volumes_Å3": {"Ti": 9.4, "Pd": 15.2, "Pt": 18.9}}, "structure": {"cell": {"a": 3.966, "b": 11.89, "c": 3.849}, "sites": [["Ti", "4i", 0, 0.338, 0], ["Pd", "2a", 0, 0, 0], ["Pt", "2c", 0.5, 0, 0.5], ["Pt", "4j", 0, 0.169, 0.5]], "relaxed_in": "r²SCAN", "starting_structure": "a calculated one from the Alexandria database"}, "ground_state": {"method": "r²SCAN", "program": "our DFT code", "energy_above_hull_meV_per_atom": 54, "magnetic_order": "ferromagnetic"}, "run_times": {"this_property": ["Our DFT code, r²SCAN single point with Bader charges (6 atoms, 1,080 k-points, spin-polarised): 28 s on 16 vCPUs (AMD EPYC)."]}}